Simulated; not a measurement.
{"formula": "ZnSnTeO6", "space_group": "P321", "property": "band gap under pressure", "method": {"name": "r²SCAN, from cells of slightly less and more volume with the shape and atoms relaxed, at 0 K", "program": "dft", "known_error": "In our tests of r²SCAN on nine mostly stiff crystals without moments, the gap's dE/d ln V was on average 1.0 eV from the measured one and its dE/dP 7 meV per GPa, though a soft crystal's error per GPa can be many times that."}, "notes": ["The slopes leave out spin–orbit coupling, which can change them.", "The remaining notes are on the crystal's structure and ground state.", "The gap of an oxide of Zn, Cd, In or tetravalent Sn in r²SCAN is often half the real one."], "values": {"gap_slope_with_pressure_meV_per_GPa": 32.9, "gap_slope_with_log_volume_eV": -5.16, "least_direct_gap_slope_with_log_volume_eV": -5.16, "hydrostatic_bulk_modulus_GPa": 157}, "structure": {"cell": {"a": 8.767, "c": 4.685}, "sites": [["Zn", "3e", 0.3701, 0, 0], ["Sn", "3f", 0.6986, 0, 0.5], ["Te", "1a", 0, 0, 0], ["Te", "2d", "1/3", "2/3", 0.4872], ["O", "6g", 0.0935, 0.2097, 0.2259], ["O", "6g", 0.1225, 0.5852, 0.2623], ["O", "6g", 0.2217, 0.4543, 0.7167]], "relaxed_in": "r²SCAN", "starting_structure": "a guess, made by putting other elements into another crystal's structure, and relaxing or resizing it with learned potentials"}, "ground_state": {"method": "r²SCAN", "program": "dft", "energy_above_hull_meV_per_atom": 0, "band_gap_eV": 2.29, "band_gap_with_spin_orbit_eV": 2.29, "magnetic_order": "none"}, "notes_on_the_results": {"notes": ["With 2% less and more volume (steps of 0.02 in ln V), and the shape and atoms relaxed, the pressure changes by +3.29 and −2.99 GPa, which is a bulk modulus of 157 GPa. Each 1% of volume changes a by 0.24% and c by 0.51%.", "The r²SCAN gap changes by +103 meV when squeezed and by −104 meV when stretched, so dE/d ln V is −5.16 eV and dE/dP is 32.9 meV per GPa.", "The gap stays direct, so the least direct gap has nearly the same slope."]}, "run_times": {"this_property": ["r²SCAN relaxation in a fixed cell, 5 runs (27 atoms, 180 k-points): from 15 s (1 step) to 37 s (5 steps) on 16 vCPUs (AMD EPYC), summing to 2.1 min.", "r²SCAN single point with band energies (27 atoms, 36 k-points, bands at 24 k-points): 13 s on 16 vCPUs (AMD EPYC).", "r²SCAN single point with band energies, 2 runs (27 atoms, 36 k-points, bands at 14 k-points): 22 to 24 s each on 4 vCPUs (AMD EPYC).", "Together these used 41 vCPU-minutes."]}}